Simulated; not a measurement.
{"step": "Ta(HI)(NH)I4* → Ta(NH)I4* + HI*", "face": "ε-TaN(10-11)", "about": "Part of a network of reactions for the thermal atomic layer deposition of TaN on itself. The slab was cut from the crystal at rev-vdW-DF2's lattice (a = 5.210, c = 2.913 Å), and is 9.2 Å thick, with its lowest 58% of atoms held and N outermost. In rev-vdW-DF2 it had the lowest surface energy of 12 endings with the film's own formula, of 4 low-index faces that aren't polar, each in its smallest cell. In rev-vdW-DF2's tests of this slab with Cl, CO and an adatom, a finer k-mesh than the energies' moved an energy of adsorption by up to 0.02 eV (0.7%), a wider cell (where the site was the same) by 0.006 eV (0.3%), and more held layers by 0.03 eV (1.1%), where the percentages are of those energies' mean size. Vibrations are taken on a rigid slab, so by the reduced mass the stretch of a bond to one of its N, other than H's, can be a quarter or more too low. The film is taken to be this form of the crystal, though it may grow in another, or be amorphous.", "method": "Plane-wave PAW DFT in our DFT code. rev-vdW-DF2 made the structures and vibrations, from starts that learned potentials proposed, and r²SCAN+rVV10, optB88-vdW and RPBE are single points on those structures. optB88-vdW is close kin to rev-vdW-DF2, so their agreement shows little, and RPBE has no dispersion, so it binds large fragments too weakly. A star marks what is adsorbed. Each fragment is alone in its cell on a clean face, where a film that grows is crowded and rough. Energies are electronic, with no zero-point energy unless they say so. The slab is Ta48N48, with its lowest 56 atoms held, in a cell of 1.12 nm² by 30 Å, with a dipole correction. Its k-mesh is 2×2 shifted for structures and 3×3 shifted for energies, which are extrapolated from a Gaussian smearing of 0.2 eV. Each energy had a search for lower electronic states. rev-vdW-DF2's also tested for a magnet, and the other methods have spin only where it found one. Wavenumbers are with the slab held still, so by the reduced mass the stretch of a bond to one of its atoms is too low, by up to about half where that atom is much the lighter. Reactants and products are each at their lowest found, and apart, from runs that aren't among those timed here. Atoms count as bonded within 1.22 times the sum of their covalent radii plus 0.1 Å, and hollows of different stacking aren't told apart.", "search": "The learned potential PET-MAD began 18 scans and 40 guesses with the bonds half made, and refined the lowest, which it also tried at 24 other places. Another learned potential climbed from 32 copies of the lowest tops. DFT tried 4 of the lowest paths, and a lower one may exist. Moves between sites and conformers are taken to be faster than the step. One calculator jumped between all these structures, which is the likely cause of any warning on its trajectory's energy.", "known_errors": ["Against 15 barriers of small molecules on Ru, Rh, Ir and NiAl, derived from measurements (three are those of functionals that match molecular beams, one of them RPBE), the mean absolute error was 0.41 eV (46% of the mean size) in rev-vdW-DF2, 0.50 (55%) in r²SCAN+rVV10, 0.35 (39%) in optB88-vdW and 0.16 (18%) in RPBE. On average rev-vdW-DF2 put the 7 from the gas 0.56 eV (77%) too low, the 5 splittings on the surface 0.29 eV (31%) too low and the 3 recombinations 0.28 eV (22%) too high. In rev-vdW-DF2, 29 differences between them of over 0.2 eV (0.87 on average) were 58% off, and 86% had the right sign. So rev-vdW-DF2 missed our pass mark (0.2 eV and 25%, with differences under 50% off and 85% right in sign). RPBE met it. Trends between faces are barely tested. No measured case had a halogen, a precursor or a large ligand, or was on Mo or a silicide.", "In all 26 whole reactions that were checked against tabulated enthalpies (of metal halides, carbonyls and RuO₄), all four methods put the way from the gaseous precursor to the film too far uphill, by a mean 1.6 to 1.9 eV a molecule (47% to 57% of the mean size). Their spread doesn't show this error, and how it's shared among the steps is unknown.", "A random 162 steps were searched again on PET-MAD alone, about three times as hard and from another seed. In rev-vdW-DF2 its top was over 0.1 eV lower (about 14% of a typical barrier) in 24, and that much higher in 11. Only 10 of the lower ones were converged saddles that lead to the products, and those were at most 0.5 eV lower.", "As a test of the program alone, VASP made r²SCAN+rVV10 single points on the same structures for 1099 steps of smaller fragments without spin. Its barriers differed from our DFT code's by a mean 0.004 eV (0.6% of their mean size), and by at most 0.03."], "outcome": "The top is a saddle that was converged on DFT's forces, with a negative curvature along its mode. DFT relaxations from its two sides gave the structures before and after it. Those could stop at 0.05 eV/Å, so either may be a shelf and no true minimum.", "top_above_the_reactants_eV": {"rev-vdW-DF2": 0.01, "r²SCAN+rVV10": 0.0, "optB88-vdW": 0.01, "RPBE": 0.03, "range": "0.03 eV, of values near zero (0.01 eV without RPBE)"}, "reaction_energy_eV": {"rev-vdW-DF2": -3.16, "r²SCAN+rVV10": -3.07, "optB88-vdW": -3.04, "RPBE": -2.91, "range": "0.25 eV, 8% of their mean size (0.12 eV without RPBE)", "signs": "agree"}, "rates": {"about": "By transition-state theory, at kT/h over the highest in free energy of the top and the two sides, with no tunnelling, diffusion or count of equivalent paths. Where two fragments meet, a constant is per site, and is to be multiplied by both coverages. The adsorbate's atoms vibrate harmonically on a rigid slab, with imaginary modes and those under 50 cm⁻¹ raised to that, which understates the entropy of what is loosely bound.", "°C": [200, 300, 400], "forward": {"rev-vdW-DF2_zero_point_change_to_the_top_eV": 0.0, "rev-vdW-DF2_prefactor_over_the_top_at_300_°C_per_s": "1.7e+12", "log10_rate_constant_per_s": {"rev-vdW-DF2": [12.2, 12.2, 12.2], "r²SCAN+rVV10": [12.2, 12.2, 12.3], "optB88-vdW": [12.2, 12.2, 12.2], "RPBE": [11.9, 12.0, 12.0], "range": [0.3, 0.2, 0.3], "range_without_RPBE": [0.0, 0.0, 0.1]}}, "backward": {"rev-vdW-DF2_zero_point_change_to_the_top_eV": -0.01, "rev-vdW-DF2_prefactor_over_the_top_at_300_°C_per_s": "1.1e+13", "log10_rate_constant_per_s": {"rev-vdW-DF2": [-20.6, -14.7, -10.5], "r²SCAN+rVV10": [-19.6, -13.9, -9.8], "optB88-vdW": [-19.4, -13.7, -9.7], "RPBE": [-18.2, -12.8, -8.9], "range": [2.4, 1.9, 1.6], "range_without_RPBE": [1.2, 1.0, 0.8]}}}, "in_rev-vdW-DF2": {"apart": {"Ta(HI)(NH)I4*": "I to 1 Ta (×3); N to 2 Ta", "Ta(NH)I4*": "Ta to 1 N and 2 Ta; I to 1 Ta (×2); I to 2 Ta; N to 2 Ta", "HI*": "I to 2 Ta"}, "along_the_path": {"before": {"eV_against_the_top_on_the_structures_mesh": -0.01, "parting_Ta1–I2_Å": 3.04, "bonded": "I to 1 Ta (×3); N to 2 Ta"}, "top": {"eV_against_the_top_on_the_structures_mesh": 0.0, "parting_Ta1–I2_Å": 3.13, "bonded": "I to 1 Ta (×3); N to 2 Ta"}, "after": {"eV_against_the_top_on_the_structures_mesh": -4.1, "parting_Ta1–I2_Å": 6.19, "bonded": "Ta to 1 N and 3 Ta; I to 2 Ta; I to 3 Ta (×2); I to 1 Ta; N to 2 Ta"}}, "at_the_top": {"bonds_to_the_slab_Å": {"I4–Ta(s)": [2.91], "I5–Ta(s)": [2.96], "I6–Ta(s)": [3.03], "N8–Ta(s)": [2.17, 2.21]}, "own_bonds_Å": {"Ta1–I2": 3.13, "I2–H3": 1.66, "Ta1–I4": 2.85, "Ta1–I5": 2.92, "Ta1–I6": 2.99, "Ta1–I7": 2.71, "Ta1–N8": 1.98, "Ta1–H9": 2.17, "N8–H9": 1.06}, "bader_charge_e": -1.14, "bader_charges_e": {"Ta1": 1.7, "I2": 0.13, "H3": -0.07, "I4": -0.44, "I5": -0.41, "I6": -0.5, "I7": -0.47, "N8": -1.39, "H9": 0.31}, "work_function_eV": {"clean": 4.28, "with_it": 4.34}, "d_band_centre_of_the_bonded_atoms_when_clean_eV": 0.86, "moment_of_the_cell_μB": 0.96, "largest_move_of_a_slab_atom_Å": 0.15, "wavenumbers_cm-1": "24i 22 28 30 39 51 53 57 60 69 75 82 89 101 108 120 123 186 263 277 386 449 499 645 974 2047 2890", "structure_Å": "Ta1 0.00 0.00 2.52; I2 1.44 2.76 2.81; H3 1.85 2.45 4.38; I4 -1.56 -2.38 2.32; I5 -2.40 1.63 2.23; I6 2.79 -1.01 2.18; I7 -0.21 0.00 5.22; N8 -0.13 0.55 0.62; H9 0.92 0.70 0.67; Ta(s) -1.15 -3.05 -0.49; Ta(s) -1.20 2.18 -0.43; Ta(s) 4.16 -0.42 -0.46; Ta(s) 0.12 -0.49 -1.27"}}, "notes": ["Past the top further bonds part, to give Ta(NH)I2* + HI* + 2 I*, so the path doesn't end at the equation's products, and any backward rate follows only from detailed balance."], "run_times": ["a search for a fragment's poses with the learned potential PET-MAD (105 atoms): 1,151 s on 16 vCPUs (Intel Xeon).", "a search for a step's saddles with the learned potential PET-MAD (105 atoms): 4,038 s on 16 vCPUs (Intel Xeon).", "rev-vdW-DF2 search for a saddle and its ends in our DFT code, with the learned potential PET-MAD choosing the steps, 2 runs (105 atoms): 4,802 to 6,632 s each on 16 vCPUs (AMD EPYC).", "rev-vdW-DF2 relaxation of a slab in our DFT code (96 atoms): 72 s on 16 vCPUs (AMD EPYC).", "rev-vdW-DF2 single point on a slab in our DFT code, with a search for lower electronic states, 2 runs (96 atoms): 60 to 676 s each on 16 vCPUs (AMD EPYC).", "r²SCAN+rVV10 single point on a slab in our DFT code, with a search for lower electronic states (96 atoms): 316 s on 16 vCPUs (AMD EPYC).", "optB88-vdW single point on a slab in our DFT code, with a search for lower electronic states (96 atoms): 140 s on 16 vCPUs (AMD EPYC).", "RPBE single point on a slab in our DFT code, with a search for lower electronic states (96 atoms): 107 s on 16 vCPUs (AMD EPYC).", "searches for saddles and their ends with a learned potential, and not DFT (105 atoms): 55 s on one shared H100.", "rev-vdW-DF2 single point on a slab in our DFT code, with a search for lower electronic states (105 atoms): 729 s on 32 vCPUs (Intel Xeon).", "r²SCAN+rVV10 single point on a slab in our DFT code, with a search for lower electronic states (105 atoms): 2,655 s on 32 vCPUs (Intel Xeon).", "optB88-vdW single point on a slab in our DFT code, with a search for lower electronic states (105 atoms): 445 s on 32 vCPUs (AMD EPYC).", "RPBE single point on a slab in our DFT code, with a search for lower electronic states (105 atoms): 442 s on 32 vCPUs (AMD EPYC).", "rev-vdW-DF2 force constants of an adsorbate by finite differences in our DFT code, 2 runs (105 atoms): 1,305 to 1,421 s each on 16 vCPUs (AMD EPYC)."]}